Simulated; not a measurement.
{"formula": "CeAu2Ge2", "space_group": "C2/m", "property": "orbital make-up of the electronic states", "method": {"name": "r²SCAN, with Löwdin's projections of the states", "program": "our DFT code", "known_error": "In our tests on 61 crystals, our DFT code and VASP agreed within 0.05 eV on a centre and 1 point on a share nine times in ten, but another choice of orbitals often changes a share by 10 to 60% of itself, and typically moves a centre by 0.1 eV, or by 0.3 for an early metal's d and 0.7 for a metal's p."}, "notes": ["Our DFT code projects the states on free atoms' orbitals, made orthogonal by Löwdin's method, and our own script averages over energy, so counts and shares are approximate.", "A shell's centre is the mean energy of the middle 80% of its filled states, over all its element's atoms, and its marks are the means around their 10% and 90% points. Its count includes its share of the bonds, so a formally empty shell has one too.", "Energies are from the Fermi level, and states are counted down to −12 eV, or −17 for Ce 5d, Ge 4s and Ge 4p. A shell may have gaps between its marks, so its centre is a mean and needn't be a level. Weight in a distant band can pull a mark far out, and the centre too.", "Densities of states are of both spins, and are converged to about 5%, except beside narrow peaks and in dips. Those at the Fermi level are averaged over about 0.1 eV, so beside a steep edge they take in its tail.", "The rest of the states lies in shells that aren't named, such as most elements' outer s, or in no orbital, as between the atoms. Most metals' empty p shells aren't projected on, so their neighbours' counts and shares take in part of that weight.", "The d shell of Ce is wide enough to take in part of the neighbours' states, so its weight in the filled states and at the Fermi level can be too high.", "These states are calculated without spin–orbit coupling, which would split Au 5d and Ce 4f.", "The remaining notes are on the crystal's structure and ground state.", "r²SCAN leaves the 4f electron of trivalent Ce at the Fermi level, which can make an insulator a metal. A partly filled 4f shell has several states in r²SCAN, and a calculation can end in one that is up to 0.1 eV per atom above the lowest.", "r²SCAN can give a metal moments that are too large, or that the real one lacks, and can choose the wrong order."], "caution": "The crystal's structure or ground state is in some doubt; see the notes after the results.", "structure": {"cell": {"a": 11.29, "b": 4.457, "c": 4.473, "beta": 113.3}, "sites": [["Ce", "2a", 0, 0, 0], ["Au", "4i", 0.2458, 0, 0.7721], ["Ge", "4i", 0.3823, 0, 0.4115]], "relaxed_in": "r²SCAN", "starting_structure": "a calculated one from the Materials Project"}, "values": {"filled_shells": {"Ce 5d": {"electrons_per_atom": 2.1, "centre_eV": -2.79, "lower_mark_eV": -8.2, "upper_mark_eV": -0.5}, "Ce 4f": {"electrons_per_atom": 1.2, "centre_eV": -0.5, "lower_mark_eV": -1.6, "upper_mark_eV": -0.2}, "Au 5d": {"electrons_per_atom": 9.6, "centre_eV": -5.23, "lower_mark_eV": -6.5, "upper_mark_eV": -3.4}, "Ge 4s": {"electrons_per_atom": 1.4, "centre_eV": -9.13, "lower_mark_eV": -11.2, "upper_mark_eV": -2.6}, "Ge 4p": {"electrons_per_atom": 3.0, "centre_eV": -3.72, "lower_mark_eV": -7.3, "upper_mark_eV": -0.9}}, "states_at_the_fermi_level_per_eV_per_atom": 0.36, "mean_states_per_eV_per_atom_in_ranges_from_the_fermi_level": {"−1.5 to 0 eV": 0.54, "−0.3 to 0 eV": 0.43, "0 to 0.3 eV": 0.34, "0 to 1.5 eV": 1.39}, "shares_at_the_fermi_level_percent": {"Ge 4p": 30, "Ce 4f": 28, "Ce 5d": 21, "Au 5d": 9, "Ge 4s": 4, "the rest": 9}, "states_at_the_fermi_level_per_eV_per_atom_of_its_element": {"Ce 5d": 0.37, "Ce 4f": 0.49, "Au 5d": 0.083, "Ge 4s": 0.031, "Ge 4p": 0.26}}, "ground_state": {"method": "r²SCAN", "program": "our DFT code", "energy_above_hull_meV_per_atom": 0, "magnetic_order": "antiferromagnetic", "kind_of_order_is_decided_in_this_method": false}, "notes_on_the_results": {"notes": ["Within 1.5 eV of the Fermi level the density of states, per eV and atom and averaged over about 0.1 eV, is highest (4.39) at the upper end of that range. Within 1.5 eV of the Fermi level it is lowest (0.34) at +0.20 eV.", "The remaining notes are on the crystal's structure and ground state.", "The crystal's relaxation began in space group I4/mmm with 5 atoms in the primitive cell, and didn't keep that symmetry.", "The magnetic order is undecided, since the lowest states are too close to rank with confidence."]}, "run_times": {"this_property": ["Our DFT code, r²SCAN single point with density of states, with its SCF unconverged (20 atoms, 150 k-points, 864-point k-mesh for the density of states, spin-polarised): 11 min on 16 vCPUs (AMD EPYC).", "Our DFT code, r²SCAN single point with density of states (20 atoms, 150 k-points, 864-point k-mesh for the density of states, spin-polarised): 56 min on 32 vCPUs (Intel Xeon).", "Together these used 33 vCPU-hours."]}}